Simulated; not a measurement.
{"molecule": "InMe(OAc)", "what": "The cross section and rate for the ionisation of (acetato)(methyl)indium by electrons, with its polarisability, in the gas", "formula": "C3H6InO2", "ligands": {"Me": "methyl", "OAc": "acetato"}, "about": "Each species is calculated as one molecule in vacuum, in its lowest form found. Molecules are chosen to fill series, and some have never been made.", "series": ["The ions of MMe(OAc), in the gas", "The ions of InMeX, in the gas", "The ions of InMeₙ(OAc), in the gas", "The ions of InMe₂₋ₙ(OAc)ₙ, in the gas"], "method": {"structure": "The lowest form found of the neutral, a doublet, from starts that the learned potential OrbMol-v2 proposed. It was relaxed in ωB97X-D3(BJ), in PySCF.", "cross_section": "The binary-encounter-Bethe (BEB) model of Kim and Rudd (Phys. Rev. A 50, 3954), a formula with no fitted constant, on the binding and kinetic energies of Hartree–Fock orbitals from PySCF 2.15.1. Those are in def2-TZVP. The level with the largest share (99%) of the orbital that ωB97X-D3(BJ)'s ion lacks is moved to ωB97M-V's vertical ionisation energy, as is any that lies above that, and the others keep Hartree–Fock's energies, which are often too deep. The rates depend strongly on those levels, so they're rougher than the peak. It's the total over all the ions that a collision gives, but leaves out excitation followed by autoionisation. Orbitals of like energies are listed together. Atoms beyond Ne have that basis uncontracted, and SBKJC core potentials, after Huo and Kim (Chem. Phys. Lett. 319, 576). Ionisation from those cores is left out.", "on_G₀W₀'s_levels": "The same sum, on ωB97X-D3(BJ)'s orbitals in that basis, with their binding energies from PySCF's G₀W₀ (density-fitted, by analytic continuation), and with no level moved. Each estimates a band of the photoelectron spectrum, without spin–orbit coupling, though beyond about 20 eV a real band often breaks up into satellites. Levels that DFT puts deeper than 40 eV only keep DFT's energies, and are marked so. A level's make-up is Löwdin's, in the free atoms' orbitals. Each spin has levels of its own, which only roughly stand for the ion's multiplets.", "dipole_and_polarisability": "ωB97M-V without its VV10 term, in PySCF, with all electrons in x2c-TZVPPall and diffuse functions. The polarisability is the electronic part alone, from the dipole in small static fields."}, "checks_against_measurements": ["On 13 measured peak cross sections of main-group molecules (etchants, CO2 and halides of Si, Ga, Ge and Sn), BEB on Hartree–Fock's levels is off by a mean of 1.54 Å² (20.6%), and it misses the limits that were set beforehand (20% in values, 50% in their differences, and 85% of those with the right sign). Its mean signed error is -9.8%, and its largest is 3.71 Å². Its differences between related molecules are 38% off, and 10 of the 11 that are clearly not zero have the right sign. On those 13, BEB on G₀W₀'s levels is off by 22.7%, and misses the limits too. On 7 more (alcohols, oxides of nitrogen and C2H2), which are too few to judge, the two are off by 12.5% and 20.6%, or 16.1% and 19.5% with a rough value for SiMe4.", "The rates, and the cross sections away from the peak, aren't checked.", "On 240 measured photoelectron bands up to 20 eV, of 50 small closed-shell molecules with no metal (matched in order), G₀W₀ is off by a mean of 0.24 eV (1.6%) and at most 1.0 eV, which passes the limit of 3% that was set beforehand. On 58 measured first bands of closed shells, many with heavy atoms, G₀W₀ is off by a mean of 0.15 eV (1.3%) and at most 0.5 eV, which passes the limit of 3% that was set beforehand. Radicals' aren't checked.", "On 16 measured polarisabilities (of hydrides, halides, three metallocenes and OsO4), ωB97M-V is off by a mean of 0.31 Å³ (3.6%), which passes the limit of 6% that was set beforehand, as do its trends. It had no case like this one, so this counts as unchecked."], "vertical_ionisation_energy_eV": {"ωB97M-V": 7.59, "PBE0-D3(BJ)": 7.56, "r²SCAN-D4": 7.58, "B2GP-PLYP-D3(BJ)": 7.56, "CCSD(T)": 7.58}, "Hartree–Fock_orbitals_[binding_eV,kinetic_eV,electrons]": [[8.1, 24.0, 1, "moved to the ionisation energy"], [10.3, 33.5, 1], [11.7, 40.7, 1], [12.5, 63.8, 4], [13.6, 46.1, 1], [14.2, 38.9, 1], [14.8, 35.2, 2], [15.0, 27.0, 4], [15.4, 34.5, 2], [17.3, 37.1, 2], [18.0, 56.5, 2], [18.2, 49.2, 2], [20.6, 58.6, 2], [24.5, 38.6, 1], [25.1, 42.6, 1], [27.3, 62.6, 2], [27.8, 117.3, 9], [27.9, 102.3, 1], [35.8, 76.9, 2], [39.1, 66.9, 2], [97.2, 89.6, 6], [144.5, 59.7, 2], [306.8, 436.0, 6], [559.1, 794.4, 4]], "BEB_cross_section_Å²": {"8 eV": 0.0616, "10 eV": 0.373, "12 eV": 0.76, "15 eV": 1.7, "20 eV": 4.29, "30 eV": 8.37, "50 eV": 12.3, "70 eV": 13.5, "100 eV": 13.5, "200 eV": 11.3, "500 eV": 6.97, "1000 eV": 4.33}, "its_peak": {"eV": 84, "Å²": 13.6}, "BEB_rate_coefficient_for_Maxwellian_electrons_m³_per_s": {"kT = 2 eV": {"value": 4.7e-16, "with_the_methods'_highest_and_lowest_ionisation_energies": [4.7e-16, 4.8e-16]}, "kT = 3 eV": {"value": 2.9e-15, "with_the_methods'_highest_and_lowest_ionisation_energies": [2.9e-15, 3e-15]}, "kT = 5 eV": {"value": 1.7e-14, "with_the_methods'_highest_and_lowest_ionisation_energies": [1.7e-14, 1.7e-14]}, "kT = 10 eV": {"value": 8.6e-14, "with_the_methods'_highest_and_lowest_ionisation_energies": [8.6e-14, 8.6e-14]}}, "on_G₀W₀'s_levels": {"G₀W₀_levels_[binding_eV,kinetic_eV,electrons,make-up]": [[7.7, 27.7, 1, "33% In 5s, 32% In 5p"], [10.0, 42.0, 1, "47% C 2p, 29% O 2p"], [10.6, 46.6, 1, "46% C 2p, 36% O 2p"], [10.7, 68.3, 2, "95% O 2p"], [11.0, 63.9, 2, "99% O 2p"], [12.6, 39.8, 1, "34% C 2p, 29% O 2p"], [13.1, 35.1, 1, "37% C 2p, 35% In 5s"], [13.7, 37.6, 2, "44% C 2p, 28% O 2p"], [14.2, 28.7, 4, "56% C 2p, 36% H 1s"], [14.4, 35.0, 2, "48% C 2p, 31% H 1s"], [15.9, 36.5, 2, "52% C 2p, 32% O 2p"], [16.0, 54.1, 4, "52% O 2p, 25% C 2p"], [18.2, 55.9, 2, "34% O 2p"], [21.9, 46.3, 2, "44% C 2s, 36% H 1s"], [24.1, 104.3, 3, "79% In 4d"], [24.3, 62.3, 1, "33% C 2s, 30% In 4d"], [24.3, 119.4, 6, "97% In 4d"], [24.4, 89.5, 1, "64% In 4d"], [24.5, 77.6, 1, "49% In 4d, 25% C 2s"], [30.0, 78.2, 2, "67% O 2s, 28% C 2p"], [33.0, 67.1, 2, "52% O 2s, 25% C 2s"], [84.9, 89.8, 6, "100% In 4p", "DFT's"], [128.0, 60.5, 2, "99% In 4s", "DFT's"], [280.7, 435.5, 6, "99% C 1s", "DFT's"], [522.7, 793.8, 4, "100% O 1s", "DFT's"]], "BEB_cross_section_Å²": {"8 eV": 0.0333, "10 eV": 0.307, "12 eV": 0.876, "15 eV": 2.21, "20 eV": 5.35, "30 eV": 10.0, "50 eV": 14.3, "70 eV": 15.5, "100 eV": 15.4, "200 eV": 12.8, "500 eV": 7.86, "1000 eV": 4.87}, "its_peak": {"eV": 82, "Å²": 15.6}, "BEB_rate_coefficient_for_Maxwellian_electrons_m³_per_s": {"kT = 2 eV": 5.1e-16, "kT = 3 eV": 3.4e-15, "kT = 5 eV": 2e-14, "kT = 10 eV": 1e-13}, "agreement": "Its first level, at 7.74 eV, is 2% above ωB97M-V's vertical ionisation energy. Its peak is 15% above that on Hartree–Fock's levels, and its rate at kT = 3 eV is 17% above theirs."}, "in_ωB97M-V": {"dipole_moment_D": 0.21, "mean_polarisability_Å³": 13.0}, "atoms_in_ωB97X-D3(BJ)_Å": "In 0.000 0.000 0.000; C 0.624 1.823 -1.023; H -0.226 2.494 -1.137; H 1.004 1.520 -2.000; H 1.409 2.313 -0.447; O 1.427 -1.633 -0.614; C 0.586 -2.074 -1.454; C 0.918 -3.285 -2.282; O -0.542 -1.512 -1.582; H 0.569 -4.169 -1.741; H 1.994 -3.367 -2.420; H 0.399 -3.242 -3.239", "run_times": ["ωB97X-D3(BJ) relaxations of a neutral species, with its vibrations, and its single points in four functionals and with spin–orbit coupling, and its ions at that structure, its Hartree–Fock orbitals and its dipole in small fields, in PySCF (12 atoms): 886 s on 8 vCPUs (Intel Xeon).", "ωB97X-D3(BJ) single points of a neutral and its cation, with the neutral's Hartree–Fock orbitals and G0W0 levels, in PySCF (12 atoms): 172 s on 4 vCPUs (AMD EPYC)."]}